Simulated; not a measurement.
{"formula": "Tl2PbNb2O7", "space_group": "C2/m", "property": "orbital make-up of the electronic states", "method": {"name": "r²SCAN+rVV10, with Löwdin's projections of the states", "program": "our DFT code", "known_error": "In our tests on 61 crystals, our DFT code and VASP agreed within 0.05 eV on a centre and 1 point on a share nine times in ten, but another choice of orbitals often changes a share by 10 to 60% of itself, and typically moves a centre by 0.1 eV, or by 0.3 for an early metal's d and 0.7 for a metal's p."}, "notes": ["Our DFT code projects the states on free atoms' orbitals, made orthogonal by Löwdin's method, and our own script averages over energy, so counts and shares are approximate.", "A shell's centre is the mean energy of the middle 80% of its filled states, over all its element's atoms, and its marks are the means around their 10% and 90% points. Its count includes its share of the bonds, so a formally empty shell has one too.", "What a shell has below the lowest energy that is counted, as in the 2s bands of N, O and F, is left out, so its count can be short.", "Energies are from the valence-band top, and states are counted down to −12 eV, or −17 for Tl 6s and Pb 6s. A shell may have gaps between its marks, so its centre is a mean and needn't be a level. Weight in a distant band can pull a mark far out, and the centre too.", "The shares of the highest filled and the lowest empty state are means over any states that are degenerate with them. Those within 0.3 eV can differ, since a flatter band nearby can outweigh that state.", "The rest of the states lies in shells that aren't named, such as most elements' outer s, or in no orbital, as between the atoms. Most metals' empty p shells aren't projected on, so their neighbours' counts and shares take in part of that weight.", "These states are calculated without spin–orbit coupling, which would split Pb 6p and Tl 6p.", "The remaining notes are on the crystal's structure and ground state.", "The gap in r²SCAN+rVV10 is typically 20 to 30% too narrow, by our tests."], "structure": {"cell": {"a": 5.668, "b": 5.637, "c": 11.447, "beta": 100.58}, "sites": [["Tl", "4i", 0.1874, 0, 0.3939], ["Pb", "2a", 0, 0, 0], ["Nb", "4i", 0.4133, 0, 0.8125], ["O", "2b", 0, 0.5, 0], ["O", "4i", 0.3802, 0, 0.6484], ["O", "8j", 0.1898, 0.2528, 0.8279]], "relaxed_in": "r²SCAN+rVV10", "starting_structure": "a calculated one from the Alexandria database"}, "values": {"filled_shells": {"Tl 6s": {"electrons_per_atom": 1.8, "centre_eV": -3.35, "lower_mark_eV": -5.9, "upper_mark_eV": -0.6}, "Tl 6p": {"electrons_per_atom": 0.6, "centre_eV": -3.59, "lower_mark_eV": -5.8, "upper_mark_eV": -1.3}, "Pb 6s": {"electrons_per_atom": 1.9, "centre_eV": -5.8, "lower_mark_eV": -7.7, "upper_mark_eV": -1.3}, "Pb 6p": {"electrons_per_atom": 0.8, "centre_eV": -3.77, "lower_mark_eV": -5.5, "upper_mark_eV": -1.8}, "Nb 4d": {"electrons_per_atom": 2.5, "centre_eV": -4.36, "lower_mark_eV": -6.1, "upper_mark_eV": -2.3}, "O 2p": {"electrons_per_atom": 4.9, "centre_eV": -2.81, "lower_mark_eV": -5.3, "upper_mark_eV": -1.0}}, "shares_within_0.3_eV_of_the_valence_band_top_percent": {"O 2p": 61, "Tl 6s": 30, "Pb 6s": 3, "Nb 4d": 2, "Tl 6p": 1, "the rest": 2}, "shares_within_0.3_eV_of_the_conduction_band_bottom_percent": {"Nb 4d": 89, "O 2p": 10, "the rest": 1}, "shares_of_the_highest_filled_state_percent": {"O 2p": 63, "Tl 6s": 28, "Pb 6s": 3, "Tl 6p": 2, "Nb 4d": 1, "the rest": 2}, "shares_of_the_lowest_empty_state_percent": {"Nb 4d": 91, "O 2p": 8, "the rest": 1}}, "ground_state": {"method": "r²SCAN+rVV10", "program": "our DFT code", "energy_above_hull_meV_per_atom": 1, "magnetic_order": "none"}, "run_times": {"this_property": ["Our DFT code, r²SCAN+rVV10 single point with density of states (12 atoms, 147 k-points, 980-point k-mesh for the density of states): 29 s on 16 vCPUs (Intel Xeon)."]}}